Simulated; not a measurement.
{"formula": "BaInP", "space_group": "P3m1", "property": "effective masses", "method": {"name": "r²SCAN+rVV10 without spin–orbit coupling or phonons, as the bare bands' conductivity masses, averaged over each edge's carriers at 300 K", "program": "The DFT code and BoltzTraP2 26.3.1", "known_error": "In our tests against HSE06 with spin–orbit coupling, r²SCAN's mean masses were 8% off for the electrons of 12 semiconductors and 13% off for the holes of nine, which were mostly too light."}, "notes": ["A carrier's mass is the harmonic mean over directions.", "The distance to the next band is the least at one k-point, among the states within 0.1 eV of the edge."], "caution": "The crystal's structure or ground state is in some doubt; see the notes after the results.", "structure": {"cell": {"a": 4.318, "c": 5.737}, "sites": [["Ba", "1a", 0, 0, 0], ["In", "1b", "1/3", "2/3", 0.4572], ["P", "1c", "2/3", "1/3", 0.6642]], "relaxed_in": "r²SCAN+rVV10", "starting_structure": "a calculated one from the Alexandria database"}, "values": {"electron_mass_mₑ": 0.78, "electron_masses_by_direction_mₑ": {"in the ab plane": 0.82, "along c": 0.7}, "electron_density_of_states_mass_mₑ": 1.8, "effective_density_of_conduction_states_at_300_K_per_cm3": 6e+19, "conduction_bottom_at": "M", "distance_to_the_next_conduction_band_eV": 0.56, "hole_mass_mₑ": 0.32, "hole_masses_by_direction_mₑ": {"in the ab plane": 0.71, "along c": 0.15}, "hole_density_of_states_mass_mₑ": 0.54, "effective_density_of_valence_states_at_300_K_per_cm3": 1e+19, "valence_top_at": "A", "distance_to_the_next_valence_band_eV": 1.56}, "ground_state": {"method": "r²SCAN+rVV10", "program": "dft", "energy_above_hull_meV_per_atom": 126, "magnetic_order": "none"}, "notes_on_the_results": {"notes": ["The remaining notes are on the crystal's structure and ground state.", "The crystal lies 126 meV per atom above another structure of this formula, one from Alexandria in space group Pnma.", "At its size, the gap in r²SCAN+rVV10 is typically 20 to 40% too narrow, by our tests, and can be under half the real one."]}, "run_times": {"this_property": ["r²SCAN+rVV10 single point with band energies, 5 runs (3 atoms, 288 k-points): from 11 s (bands at 80 k-points) to 17 s (bands at 320 k-points) on 4 vCPUs (Intel Xeon), summing to 72 s.", "BoltzTraP2, band interpolation and Boltzmann transport (3 atoms, 2 bands, 559 irreducible k-points): 7 s on 4 vCPUs (Intel Xeon).", "Together these used 5.3 vCPU-minutes."]}}